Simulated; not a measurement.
{"series": "Al(C2H5)(hfac)* → Al(C2H5)* + hfac* (hfac is hexafluoroacetylacetonate, C5HO2F6), on the clean faces of conductors", "what_changes": "the face", "about": "These values are gathered from the members' own records, and the series may have further members that aren't given here. A pair of members is compared in the methods that have both. The methods disagree on it if two put it in opposite orders, each by more than any stated margin, and it's otherwise too close to tell if one is within that margin. Signs are counted likewise. A percentage is null where the mean size is within the margin. Agreement between methods doesn't show that they're right.", "quantities": [{"quantity": "the reaction's energy, in eV", "methods_and_checks": ["Plane-wave PAW DFT. rev-vdW-DF2 made the structures and vibrations, from starts that learned potentials proposed, and r²SCAN+rVV10, optB88-vdW and RPBE are single points on those structures. optB88-vdW is close kin to rev-vdW-DF2, so their agreement shows little, and RPBE has no dispersion, so it binds large fragments too weakly. A star marks what is adsorbed. Each fragment is alone in its cell on a clean face, where a film that grows is crowded and rough. Energies are electronic, with no zero-point energy unless they say so. Against 9 binding energies of H, O and small molecules on Ru, Rh and Ir, derived from measurements, the mean absolute error was 0.33 eV (29% of the mean size) in rev-vdW-DF2, 0.49 (43%) in r²SCAN+rVV10, 0.33 (29%) in optB88-vdW and 0.29 (25%) in RPBE. In rev-vdW-DF2, all of them were too strong. RPBE's error is mostly that of NH₃ and two alkanes, which it binds too weakly or not at all. In rev-vdW-DF2, 7 differences between them of over 0.2 eV (0.61 on average) were 25% off, and 100% had the right sign. So rev-vdW-DF2 missed our pass mark (0.2 eV and 25%, with differences under 50% off and 85% right in sign). Trends between faces are barely tested. No measured case had a halogen, a precursor or a large ligand, or was on Mo or a compound. In all 26 whole reactions that were checked against tabulated enthalpies (of metal halides, carbonyls and RuO₄), all four methods put the way from the gaseous precursor to the film too far uphill, by a mean 1.6 to 1.9 eV a molecule (47% to 57% of the mean size). Their spread doesn't show this error, and how it's shared among the steps is unknown."], "members": [{"member": "η₂-CuAl(001)", "rev-vdW-DF2": 1.18, "r²SCAN+rVV10": 1.54, "optB88-vdW": 1.13, "RPBE": 0.83}, {"member": "θ-CuAl₂(001)", "note": "hfac* moves an atom of the slab by 0.89 Å, so it doesn't simply lie on the face as that was cut.", "rev-vdW-DF2": 0.39, "r²SCAN+rVV10": 0.5, "optB88-vdW": 0.39, "RPBE": 0.43}, {"member": "θ-CuAl₂(101)", "note": "hfac* moves an atom of the slab by 0.81 Å, so it doesn't simply lie on the face as that was cut.", "rev-vdW-DF2": 0.92, "r²SCAN+rVV10": 0.82, "optB88-vdW": 1.07, "RPBE": 1.15}], "agreement": {"margin": 0.05, "all methods but RPBE": {"on_each_member's_sign": {"agree": 3, "disagree": 0}, "on_each_pair's_order": {"agree": 3, "disagree": 0}}, "all methods": {"on_each_member's_sign": {"agree": 3, "disagree": 0}, "on_each_pair's_order": {"agree": 2, "disagree": 1}}, "r²SCAN+rVV10 against rev-vdW-DF2": {"on_each_member's_sign": {"agree": 3, "disagree": 0}, "on_each_pair's_order": {"agree": 3, "disagree": 0}, "mean_difference": 0.123, "mean_absolute_difference_as_percent_of_the_mean_size": 22.9, "mean_absolute_difference_in_changes_between_members_as_percent_of_their_mean_size": 58.2}, "optB88-vdW against rev-vdW-DF2": {"on_each_member's_sign": {"agree": 3, "disagree": 0}, "on_each_pair's_order": {"agree": 3, "disagree": 0}, "mean_difference": 0.0333, "mean_absolute_difference_as_percent_of_the_mean_size": 8.0, "mean_absolute_difference_in_changes_between_members_as_percent_of_their_mean_size": 25.3}, "RPBE against rev-vdW-DF2": {"on_each_member's_sign": {"agree": 3, "disagree": 0}, "on_each_pair's_order": {"agree": 2, "disagree": 1}, "mean_difference": -0.0267, "mean_absolute_difference_as_percent_of_the_mean_size": 24.9, "mean_absolute_difference_in_changes_between_members_as_percent_of_their_mean_size": 73.4}}}, {"quantity": "the barrier, as the rise from the reactants to the highest of them, the top and the products, in eV", "methods_and_checks": ["Plane-wave PAW DFT. rev-vdW-DF2 made the structures and vibrations, from starts that learned potentials proposed, and r²SCAN+rVV10, optB88-vdW and RPBE are single points on those structures. optB88-vdW is close kin to rev-vdW-DF2, so their agreement shows little, and RPBE has no dispersion, so it binds large fragments too weakly. A star marks what is adsorbed. Each fragment is alone in its cell on a clean face, where a film that grows is crowded and rough. Energies are electronic, with no zero-point energy unless they say so. Against 15 barriers of small molecules on Ru, Rh, Ir and NiAl, derived from measurements (three are those of functionals that match molecular beams, one of them RPBE), the mean absolute error was 0.41 eV (46% of the mean size) in rev-vdW-DF2, 0.50 (55%) in r²SCAN+rVV10, 0.35 (39%) in optB88-vdW and 0.16 (18%) in RPBE. On average rev-vdW-DF2 put the 7 from the gas 0.56 eV (77%) too low, the 5 splittings on the surface 0.29 eV (31%) too low and the 3 recombinations 0.28 eV (22%) too high. In rev-vdW-DF2, 29 differences between them of over 0.2 eV (0.87 on average) were 58% off, and 86% had the right sign. So rev-vdW-DF2 missed our pass mark (0.2 eV and 25%, with differences under 50% off and 85% right in sign). RPBE met it. Trends between faces are barely tested. No measured case had a halogen, a precursor or a large ligand, or was on Mo or a silicide. In all 26 whole reactions that were checked against tabulated enthalpies (of metal halides, carbonyls and RuO₄), all four methods put the way from the gaseous precursor to the film too far uphill, by a mean 1.6 to 1.9 eV a molecule (47% to 57% of the mean size). Their spread doesn't show this error, and how it's shared among the steps is unknown."], "members": [{"member": "η₂-CuAl(001)", "note": "On the lowest proposed path DFT couldn't converge this step's saddle, so the barrier is only an estimate, which may be too high or too low. Further bonds part past its top.", "rev-vdW-DF2": 1.79, "r²SCAN+rVV10": 2.06, "optB88-vdW": 1.72, "RPBE": 1.83}, {"member": "θ-CuAl₂(001)", "note": "In DFT a rough band between a minimum of the reactants and one of the products showed no saddle above both, so the top is the highest minimum on it. hfac* moves an atom of the slab by 0.89 Å, so it doesn't simply lie on the face as that was cut.", "rev-vdW-DF2": 1.25, "r²SCAN+rVV10": 1.21, "optB88-vdW": 1.25, "RPBE": 1.15}, {"member": "θ-CuAl₂(101)", "note": "hfac* moves an atom of the slab by 0.81 Å, so it doesn't simply lie on the face as that was cut. The top moves an atom of the slab by 0.82 Å, so it doesn't simply lie on the face as that was cut.", "rev-vdW-DF2": 1.36, "r²SCAN+rVV10": 1.39, "optB88-vdW": 1.44, "RPBE": 1.24}], "agreement": {"margin": 0.05, "all methods but RPBE": {"on_each_member's_sign": {"agree": 3, "disagree": 0}, "on_each_pair's_order": {"agree": 3, "disagree": 0}}, "all methods": {"on_each_member's_sign": {"agree": 3, "disagree": 0}, "on_each_pair's_order": {"agree": 3, "disagree": 0}}, "r²SCAN+rVV10 against rev-vdW-DF2": {"on_each_member's_sign": {"agree": 3, "disagree": 0}, "on_each_pair's_order": {"agree": 3, "disagree": 0}, "mean_difference": 0.0867, "mean_absolute_difference_as_percent_of_the_mean_size": 7.7, "mean_absolute_difference_in_changes_between_members_as_percent_of_their_mean_size": 57.4}, "optB88-vdW against rev-vdW-DF2": {"on_each_member's_sign": {"agree": 3, "disagree": 0}, "on_each_pair's_order": {"agree": 3, "disagree": 0}, "mean_difference": 0.00333, "mean_absolute_difference_as_percent_of_the_mean_size": 3.4, "mean_absolute_difference_in_changes_between_members_as_percent_of_their_mean_size": 27.8}, "RPBE against rev-vdW-DF2": {"on_each_member's_sign": {"agree": 3, "disagree": 0}, "on_each_pair's_order": {"agree": 3, "disagree": 0}, "mean_difference": -0.06, "mean_absolute_difference_as_percent_of_the_mean_size": 5.9, "mean_absolute_difference_in_changes_between_members_as_percent_of_their_mean_size": 29.6}}}]}